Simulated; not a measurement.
{"formula": "BaMg2Ge2", "space_group": "I4/mmm", "property": "pair of antisites", "of": {"defect": "Ge and Mg on each other's sites", "charge": 0}, "method": {"name": "r²SCAN supercell, relaxed in a fixed cell", "program": "dft", "known_error": "It wasn't checked against measurement; in our tests larger cells changed it by up to 0.52 eV, and may change it by more where the two atoms aren't neighbours or leave their sites."}, "notes": ["Two nearby atoms of unlike elements, from among Ba, Ge and Mg, were exchanged in a supercell of 50 atoms that repeats every 10.4 Å, and all atoms were relaxed in the fixed cell."], "structure": {"cell": {"a": 4.666, "c": 11.353}, "sites": [["Ba", "2a", 0, 0, 0], ["Mg", "4d", 0, 0.5, 0.25], ["Ge", "4e", 0, 0, 0.3839]], "relaxed_in": "r²SCAN", "starting_structure": "a measured one from the Crystallography Open Database"}, "values": {"energy_to_exchange_two_nearby_atoms_eV": 1.98}, "ground_state": {"method": "r²SCAN", "program": "dft", "energy_above_hull_meV_per_atom": 0, "magnetic_order": "none"}, "notes_on_the_results": {"notes": ["The cheapest pair that stays exchanged is Ge–Mg (2.78 Å), whose exchange takes 1.98 eV.", "The mean distance to the atoms that were nearest to each site goes from 2.76 to 2.86 Å with Mg on Ge's site (2 Ge and 3 Mg, which end at 2.66 to 2.98 Å) and from 2.78 to 2.76 Å with Ge on Mg's site (1 Mg and 3 Ge).", "A learned potential (PET-OMat) gave DFT its first guesses, and found no other low minimum by pushing the atoms around this pair, leaving aside any in which it goes back. Also relaxed: Ba–Ge (4.36 Å), 2.77 eV higher. Ba–Ge (3.55 Å) doesn't count, since on relaxing one of the two atoms goes back to its own site. A further pair was relaxed only with that potential, which puts Ba–Mg (3.67 Å) higher, though it can misrank them."]}, "run_times": {"this_property": ["The learned potential PET-OMat, relaxations of a supercell with an antisite pair, 2 runs (50 atoms): 28 s (3 defect positions) and 76 s (1 defect position) on 16 vCPUs (AMD EPYC).", "r²SCAN relaxation in a fixed cell, 5 runs (50 atoms, 18 k-points): from 51 s (4 steps) to 4.3 min (24 steps) on 16 vCPUs (AMD EPYC), summing to 11 min.", "r²SCAN single point, 3 runs: from 33 s (5 atoms, 1,500 k-points) to 4.3 min (50 atoms, 150 k-points) on 16 vCPUs (AMD EPYC), summing to 8.0 min.", "r²SCAN single point (5 atoms, 180 k-points): 10 s on 4 vCPUs (AMD EPYC).", "Together these used 5.5 vCPU-hours.", "Its runs, timed or not, include those on the perfect crystal."]}}